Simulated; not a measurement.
{"material": "amorphous Al₁O₁.₀₉N₀.₂₇ on monolayer MoSe₂", "family": "amorphous insulators on monolayer channels", "design": {"channel": "MoSe2", "host": "Al", "guest": null, "share": 0.3, "nitrogen": 0.2}, "what": "one periodic stack of amorphous Al₁O₁.₀₉N₀.₂₇ and monolayer MoSe₂, with two interfaces", "formula": "Al64Mo12H8N18O73Se24", "method": "A stack is periodic, with one perfect trigonal prismatic sheet of 12 formula units between the two faces of a film of the insulator. The film was melted and quenched alone by the learned potential PET-MAD, with every mass set to 25 u, and four hydrogens on each face, which extra anions balance (two H₂O in an oxide). Restraints kept it within 21 Å, the anions apart, and each hydrogen on an anion near its face. That potential, with D3's dispersion, laid the sheet on the film and set the stack's height. Then r²SCAN+rVV10 relaxed its atoms for up to about eight steps at Γ, and r²SCAN at one other k-point lined up the sheet and the film's middle by the potentials at their atoms. The insulator's edges are medians over 6 cells of the glass alone, which PET-MAD quenched and r²SCAN relaxed. They are from PBE0 with 1/ε∞ of exact exchange, in one snapshot of PET-MAD's zero-point and 300 K vibrations. The sheet is cut from the 2H crystal, as r²SCAN+rVV10 relaxes that. Its edges are the free sheet's in HSE06, each moved as spin–orbit coupling moves r²SCAN's. The code is our DFT code, but for the crystal, the spin–orbit shifts and the glass's ε∞, which are VASP's.", "check_against_measurements": {"summary": "This method failed its check, against 20 barriers for holes by photoemission on MoS₂ and WS₂ of one or more layers. A change of insulator was 1.31 eV off (root mean square), where 0.5 was allowed and predicting no change gives 1.28. The values were 1.0 eV off, and the worst, one each of TiO₂ and ZnO, 2.5 eV. Three changes of channel on silica were 0.95 eV off, against 0.57. Six conduction edges by internal photoemission were from 0.4 eV too low to 1.4 eV too high. These figures are from before hydrogen was tethered to the anions in the melt. The channel's gap, which the barrier for electrons subtracts, is unchecked, as are the density, the permittivity and the bonds.", "properties": {}}, "caveats": ["The barriers rest on the dipoles of the film's faces, which the potential and the assumed amount of hydrogen set, and the standard errors leave that out. The potential feels no long-range field, and nothing keeps a film unpolarised. So a stack's barriers are for the film's middle, between faces whose own can differ by 2 eV. An insulator that is grown on a sheet may meet it quite differently, and its screening of the sheet's gap isn't included.", "A stack has a gap if r²SCAN gives it over 0.3 eV at its one k-point. The others are averaged in, and the mean is unsound if they are the majority.", "By our own rule, a cell is partly crystallised if its cations' strongest Bragg peak is over half a perfect crystal's. Glassy ones have 0.15 to 0.4 of it, and some lie between.", "The hybrid's gaps of these glasses can miss those of real films by about 2 eV either way. Silica's is 9.9 eV against a measured 8.9 (Afanas'ev and Stesmans, 2000).", "The quick quench leaves defects in some films, such as molecules of water, or silicon with under four anions."], "this_stack": {"electron_barrier_ev": 1.395, "hole_barrier_ev": 2.73, "r2scan_gap_at_one_k_point_ev": 1.887}, "mean_of_all_stacks": {"electron_barrier_ev": 1.504, "hole_barrier_ev": 2.623, "percent_with_a_gap": 100.0}, "partly_crystallised": false, "strongest_bragg_peak_of_the_cations": 0.253, "closest_pair_across_without_hydrogen": {"atoms": "Se–O", "angstrom": 2.77}, "hydrogens_on_no_anion": 0, "oxygens_with_two_or_more_hydrogens": 0, "quench_ps": 14.7, "structure_from_learned_potential": {"lattice_angstrom": [[11.46, 0.0, 0.0], [-5.73, 9.924, 0.0], [0.0, 0.0, 26.211]], "sites_fractional": [["Mo", 0.1802, 0.6724, 0.0681], ["Se", 0.8467, 0.3389, 0.0048], ["Se", 0.8469, 0.3377, 0.1313], ["Mo", 0.3485, 0.0052, 0.0681], ["Se", 0.0122, 0.6709, 0.0057], ["Se", 0.0133, 0.6718, 0.1315], ["Mo", 0.1818, 0.1739, 0.0677], ["Se", 0.8476, 0.8383, 0.0048], ["Se", 0.8462, 0.8392, 0.1315], ["Mo", 0.3479, 0.5059, 0.0674], ["Se", 0.0135, 0.1722, 0.0047], ["Se", 0.0131, 0.1718, 0.1296], ["Mo", 0.5143, 0.839, 0.0684], ["Se", 0.1802, 0.5062, 0.0045], ["Se", 0.1809, 0.5057, 0.1305], ["Mo", 0.516, 0.339, 0.0664], ["Se", 0.1804, 0.006, 0.006], ["Se", 0.1815, 0.007, 0.1308], ["Mo", 0.6809, 0.6723, 0.068], ["Se", 0.3476, 0.3394, 0.0039], ["Se", 0.3513, 0.3398, 0.1288], ["Mo", 0.8455, 0.0041, 0.0677], ["Se", 0.5146, 0.673, 0.0047], ["Se", 0.5132, 0.6712, 0.1311], ["Mo", 0.6803, 0.1711, 0.0679], ["Se", 0.3475, 0.8382, 0.0051], ["Se", 0.3471, 0.8385, 0.1315], ["Mo", 0.8463, 0.5048, 0.0685], ["Se", 0.5138, 0.1699, 0.0041], ["Se", 0.5144, 0.1729, 0.1308], ["Mo", 0.0125, 0.8379, 0.0686], ["Se", 0.6827, 0.5072, 0.0043], ["Se", 0.6791, 0.5046, 0.1309], ["Mo", 0.0136, 0.3395, 0.0677], ["Se", 0.6797, 0.0045, 0.0047], ["Se", 0.6805, 0.0053, 0.1315], ["O", 0.8653, 0.1889, 0.8086], ["Al", 0.2256, 0.3719, 0.7551], ["Al", 0.7105, 0.9572, 0.553], ["O", 0.1446, 0.3136, 0.6945], ["Al", 0.1772, 0.6704, 0.414], ["N", 0.3726, 0.2816, 0.6487], ["O", 0.1601, 0.828, 0.9105], ["Al", 0.3018, 0.0745, 0.2866], ["O", 0.3584, 0.7116, 0.3311], ["O", 0.5486, 0.4675, 0.5636], ["O", 0.1349, 0.2001, 0.7802], ["O", 0.5656, 0.827, 0.5237], ["Al", 0.2, 0.2568, 0.644], ["Al", 0.4562, 0.3227, 0.7146], ["Al", 0.3252, 0.6809, 0.8135], ["O", 0.082, 0.5304, 0.3688], ["O", 0.221, 0.8121, 0.3737], ["O", 0.3082, 0.4297, 0.4369], ["Al", 0.7218, 0.3551, 0.6679], ["Al", 0.9658, 0.278, 0.6862], ["O", 0.8424, 0.2794, 0.5166], ["Al", 0.1642, 0.6548, 0.5283], ["O", 0.5533, 0.9514, 0.3722], ["O", 0.5022, 0.6365, 0.6052], ["O", 0.6279, 0.4274, 0.696], ["Al", 0.6772, 0.3828, 0.4332], ["O", 0.0778, 0.6, 0.469], ["O", 0.7457, 0.8649, 0.599], ["O", 0.4796, 0.096, 0.6482], ["Al", 0.4782, 0.406, 0.3016], ["O", 0.0274, 0.3324, 0.4428], ["O", 0.8448, 0.4246, 0.4385], ["Al", 0.9424, 0.9538, 0.2892], ["O", 0.3522, 0.912, 0.7604], ["N", 0.1291, 0.6496, 0.2708], ["Al", 0.9525, 0.3903, 0.4007], ["Al", 0.9235, 0.4655, 0.503], ["O", 0.5742, 0.8346, 0.2796], ["Al", 0.2642, 0.8255, 0.6181], ["O", 0.225, 0.5061, 0.794], ["O", 0.2064, 0.33, 0.2109], ["O", 0.087, 0.8715, 0.4404], ["O", 0.8918, 0.7824, 0.2932], ["O", 0.6899, 0.1307, 0.2916], ["Al", 0.2584, 0.7796, 0.309], ["O", 0.0751, 0.6667, 0.7429], ["O", 0.011, 0.3938, 0.7386], ["Al", 0.06, 0.9324, 0.6503], ["Al", 0.8676, 0.0136, 0.4066], ["O", 0.259, 0.4038, 0.6052], ["O", 0.2723, 0.063, 0.3519], ["O", 0.8742, 0.0198, 0.3403], ["O", 0.294, 0.7962, 0.6802], ["Al", 0.5393, 0.9997, 0.621], ["N", 0.8413, 0.5407, 0.5413], ["O", 0.18, 0.6887, 0.8277], ["O", 0.4096, 0.448, 0.7434], ["Al", 0.9241, 0.6244, 0.7754], ["O", 0.4452, 0.3641, 0.3709], ["O", 0.0481, 0.4838, 0.553], ["Al", 0.6267, 0.0867, 0.418], ["N", 0.6071, 0.234, 0.3869], ["O", 0.6129, 0.9756, 0.7651], ["Al", 0.8074, 0.6051, 0.297], ["Al", 0.668, 0.4146, 0.5507], ["Al", 0.4594, 0.7745, 0.3862], ["Al", 0.4843, 0.5047, 0.4088], ["Al", 0.1557, 0.4172, 0.5579], ["Al", 0.0165, 0.4887, 0.3012], ["O", 0.0156, 0.3194, 0.2845], ["O", 0.5257, 0.0326, 0.4768], ["O", 0.9154, 0.0785, 0.2522], ["Al", 0.999, 0.9408, 0.4645], ["Al", 0.1224, 0.0318, 0.7723], ["Al", 0.5941, 0.8463, 0.804], ["Al", 0.9385, 0.6239, 0.5999], ["Al", 0.1749, 0.9067, 0.5443], ["O", 0.4116, 0.8791, 0.5814], ["N", 0.6594, 0.7352, 0.7996], ["N", 0.1163, 0.7295, 0.5808], ["Al", 0.43, 0.2019, 0.3743], ["N", 0.0307, 0.1023, 0.4386], ["Al", 0.9157, 0.1907, 0.4848], ["Al", 0.8068, 0.2516, 0.5817], ["Al", 0.1278, 0.8122, 0.8471], ["O", 0.2047, 0.9783, 0.8173], ["N", 0.0241, 0.9333, 0.5356], ["Al", 0.8623, 0.156, 0.3046], ["Al", 0.7251, 0.286, 0.3285], ["O", 0.9441, 0.9647, 0.7919], ["N", 0.8961, 0.4661, 0.8041], ["Al", 0.9495, 0.1199, 0.7788], ["Al", 0.8464, 0.3037, 0.7705], ["O", 0.6376, 0.5428, 0.2951], ["Al", 0.1499, 0.2798, 0.4535], ["N", 0.8394, 0.4617, 0.3064], ["Al", 0.7107, 0.6881, 0.4578], ["O", 0.889, 0.1048, 0.7143], ["O", 0.4629, 0.8104, 0.8497], ["O", 0.8249, 0.8497, 0.435], ["O", 0.0772, 0.0938, 0.6215], ["O", 0.6578, 0.5311, 0.4268], ["Al", 0.3513, 0.5828, 0.4696], ["Al", 0.6155, 0.7778, 0.6445], ["Al", 0.5475, 0.9646, 0.3], ["O", 0.2634, 0.8433, 0.5048], ["O", 0.523, 0.6135, 0.4741], ["Al", 0.7747, 0.6261, 0.6796], ["Al", 0.7145, 0.0627, 0.7116], ["O", 0.9415, 0.2794, 0.6213], ["O", 0.3768, 0.9518, 0.2862], ["Al", 0.38, 0.0571, 0.7959], ["N", 0.7584, 0.2425, 0.7075], ["Al", 0.0379, 0.0993, 0.5535], ["Al", 0.8611, 0.812, 0.5703], ["N", 0.1219, 0.9437, 0.7149], ["O", 0.217, 0.9624, 0.6177], ["N", 0.3852, 0.4911, 0.2829], ["Al", 0.8362, 0.7885, 0.794], ["N", 0.1135, 0.2643, 0.5231], ["O", 0.853, 0.258, 0.3587], ["O", 0.8271, 0.6756, 0.7433], ["O", 0.3573, 0.1102, 0.4365], ["O", 0.8711, 0.0545, 0.5306], ["Al", 0.2269, 0.9549, 0.4045], ["Al", 0.4537, 0.1387, 0.4918], ["O", 0.7747, 0.0823, 0.438], ["O", 0.4681, 0.0434, 0.8482], ["O", 0.5923, 0.309, 0.4935], ["Al", 0.0806, 0.2214, 0.25], ["Al", 0.1953, 0.8354, 0.724], ["N", 0.5849, 0.9126, 0.6703], ["N", 0.1347, 0.0664, 0.2658], ["Al", 0.4805, 0.6683, 0.3025], ["Al", 0.4294, 0.863, 0.5037], ["Al", 0.4514, 0.865, 0.7206], ["O", 0.6354, 0.6737, 0.6901], ["O", 0.6807, 0.0768, 0.5819], ["N", 0.3565, 0.729, 0.4424], ["O", 0.7366, 0.7193, 0.5241], ["O", 0.4461, 0.2373, 0.2921], ["Al", 0.5661, 0.6661, 0.541], ["Al", 0.5414, 0.627, 0.7488], ["Al", 0.4318, 0.4498, 0.6093], ["O", 0.4083, 0.1958, 0.7602], ["O", 0.2859, 0.5811, 0.5297], ["Al", 0.0817, 0.5336, 0.7812], ["O", 0.439, 0.7182, 0.7574], ["N", 0.904, 0.7635, 0.6308], ["O", 0.9553, 0.7428, 0.825], ["O", 0.3531, 0.1023, 0.5469], ["O", 0.5248, 0.6604, 0.3747], ["O", 0.6929, 0.3126, 0.6007], ["Al", 0.3696, 0.1311, 0.6156], ["O", 0.8554, 0.5278, 0.658], ["H", 0.2916, 0.4567, 0.298], ["H", 0.121, 0.0429, 0.2275], ["H", 0.1073, 0.6678, 0.2353], ["H", 0.2839, 0.4051, 0.2287], ["H", 0.8721, 0.4604, 0.8417], ["H", 0.1596, 0.9003, 0.9289], ["H", 0.4777, 0.0888, 0.8801], ["H", 0.4557, 0.895, 0.8555]]}, "structure_after_r2scan": {"lattice_angstrom": [[11.46, 0.0, 0.0], [-5.73, 9.924, 0.0], [0.0, 0.0, 26.211]], "sites_fractional": [["Mo", 0.2119, 0.6703, 0.0726], ["Se", 0.8784, 0.3363, 0.0097], ["Se", 0.8787, 0.3352, 0.1369], ["Mo", 0.3797, 0.0023, 0.0731], ["Se", 0.0429, 0.6676, 0.0101], ["Se", 0.0448, 0.6694, 0.1363], ["Mo", 0.2133, 0.1712, 0.0732], ["Se", 0.878, 0.8346, 0.0092], ["Se", 0.8778, 0.8361, 0.1367], ["Mo", 0.3785, 0.5026, 0.073], ["Se", 0.0453, 0.1697, 0.0095], ["Se", 0.0426, 0.1672, 0.1345], ["Mo", 0.5446, 0.8359, 0.073], ["Se", 0.2121, 0.5034, 0.0093], ["Se", 0.212, 0.5045, 0.136], ["Mo", 0.546, 0.3359, 0.0724], ["Se", 0.2126, 0.0042, 0.011], ["Se", 0.2129, 0.0031, 0.1363], ["Mo", 0.7118, 0.6692, 0.0731], ["Se", 0.3791, 0.3366, 0.0093], ["Se", 0.3813, 0.3368, 0.136], ["Mo", 0.8765, 0.0007, 0.0722], ["Se", 0.5453, 0.6694, 0.0097], ["Se", 0.5448, 0.6692, 0.1367], ["Mo", 0.7124, 0.1688, 0.073], ["Se", 0.3785, 0.8362, 0.0092], ["Se", 0.3784, 0.8355, 0.1367], ["Mo", 0.8777, 0.5017, 0.0736], ["Se", 0.5458, 0.1685, 0.0094], ["Se", 0.5461, 0.1695, 0.1364], ["Mo", 0.044, 0.8355, 0.0731], ["Se", 0.7128, 0.5031, 0.0096], ["Se", 0.7109, 0.5021, 0.1368], ["Mo", 0.0454, 0.3371, 0.0729], ["Se", 0.7106, 0.0018, 0.0091], ["Se", 0.7115, 0.0018, 0.1365], ["O", 0.8555, 0.1872, 0.8083], ["Al", 0.2178, 0.3716, 0.7549], ["Al", 0.7064, 0.9636, 0.5521], ["O", 0.1368, 0.3163, 0.6944], ["Al", 0.171, 0.6719, 0.4118], ["N", 0.3615, 0.2802, 0.6486], ["O", 0.1513, 0.8274, 0.9106], ["Al", 0.2942, 0.075, 0.2845], ["O", 0.3536, 0.7156, 0.3295], ["O", 0.5406, 0.4531, 0.566], ["O", 0.1262, 0.1993, 0.7797], ["O", 0.5613, 0.837, 0.5214], ["Al", 0.1908, 0.2596, 0.6434], ["Al", 0.448, 0.3212, 0.7136], ["Al", 0.3151, 0.6814, 0.8128], ["O", 0.078, 0.5306, 0.3672], ["O", 0.2143, 0.8141, 0.372], ["O", 0.3023, 0.4312, 0.4345], ["Al", 0.715, 0.3552, 0.6671], ["Al", 0.957, 0.2786, 0.6864], ["O", 0.8382, 0.2797, 0.5153], ["Al", 0.1588, 0.6567, 0.5268], ["O", 0.547, 0.9547, 0.37], ["O", 0.4975, 0.6372, 0.6023], ["O", 0.6196, 0.4266, 0.6948], ["Al", 0.6715, 0.384, 0.4316], ["O", 0.0731, 0.6024, 0.4673], ["O", 0.7367, 0.8669, 0.5977], ["O", 0.4718, 0.0983, 0.6467], ["Al", 0.4734, 0.4076, 0.2992], ["O", 0.0224, 0.3347, 0.442], ["O", 0.839, 0.4247, 0.4368], ["Al", 0.935, 0.9521, 0.2874], ["O", 0.3428, 0.9097, 0.7605], ["N", 0.125, 0.6508, 0.2688], ["Al", 0.9474, 0.3908, 0.3989], ["Al", 0.9186, 0.4657, 0.5012], ["O", 0.5692, 0.8382, 0.2777], ["Al", 0.2567, 0.8258, 0.6172], ["O", 0.2168, 0.5064, 0.7938], ["O", 0.2105, 0.328, 0.2126], ["O", 0.0799, 0.8749, 0.438], ["O", 0.8858, 0.7814, 0.2915], ["O", 0.6849, 0.133, 0.2895], ["Al", 0.2525, 0.7817, 0.3071], ["O", 0.0664, 0.6639, 0.7421], ["O", 0.0012, 0.3921, 0.7395], ["Al", 0.0519, 0.9326, 0.6496], ["Al", 0.8577, 0.012, 0.405], ["O", 0.2545, 0.4086, 0.6052], ["O", 0.2654, 0.0651, 0.3499], ["O", 0.8677, 0.0187, 0.3387], ["O", 0.2859, 0.7971, 0.6795], ["Al", 0.5316, 0.002, 0.6198], ["N", 0.8359, 0.5402, 0.5397], ["O", 0.169, 0.6868, 0.8277], ["O", 0.4017, 0.4473, 0.7431], ["Al", 0.9154, 0.624, 0.7741], ["O", 0.4398, 0.3663, 0.3686], ["O", 0.0456, 0.4844, 0.5504], ["Al", 0.6203, 0.09, 0.4158], ["N", 0.602, 0.2363, 0.3846], ["O", 0.6035, 0.9747, 0.7641], ["Al", 0.8042, 0.6041, 0.2951], ["Al", 0.6631, 0.4119, 0.5498], ["Al", 0.4551, 0.7784, 0.3844], ["Al", 0.4784, 0.5067, 0.406], ["Al", 0.1549, 0.4205, 0.5559], ["Al", 0.0134, 0.4888, 0.2988], ["O", 0.0114, 0.3178, 0.2827], ["O", 0.5178, 0.0358, 0.4746], ["O", 0.9085, 0.0769, 0.2505], ["Al", 0.9909, 0.9413, 0.4633], ["Al", 0.112, 0.0295, 0.7719], ["Al", 0.5837, 0.8444, 0.8028], ["Al", 0.931, 0.6241, 0.5984], ["Al", 0.1683, 0.9083, 0.5435], ["O", 0.4042, 0.8812, 0.5804], ["N", 0.6502, 0.7339, 0.799], ["N", 0.1094, 0.7299, 0.5797], ["Al", 0.4243, 0.2043, 0.3712], ["N", 0.019, 0.1033, 0.4384], ["Al", 0.9095, 0.1901, 0.4824], ["Al", 0.8036, 0.2537, 0.5807], ["Al", 0.1172, 0.8111, 0.8474], ["O", 0.1955, 0.9771, 0.8167], ["N", 0.016, 0.9335, 0.5346], ["Al", 0.8569, 0.1558, 0.3024], ["Al", 0.7222, 0.2884, 0.3263], ["O", 0.9346, 0.9637, 0.7913], ["N", 0.8858, 0.4656, 0.8039], ["Al", 0.9405, 0.1192, 0.7785], ["Al", 0.836, 0.3022, 0.7707], ["O", 0.6345, 0.5394, 0.2927], ["Al", 0.1444, 0.2804, 0.4522], ["N", 0.8375, 0.4626, 0.3043], ["Al", 0.7027, 0.6867, 0.4577], ["O", 0.8806, 0.1043, 0.7139], ["O", 0.4534, 0.8097, 0.8489], ["O", 0.8159, 0.8486, 0.4346], ["O", 0.0698, 0.0954, 0.6209], ["O", 0.65, 0.5313, 0.4258], ["Al", 0.3441, 0.5837, 0.4669], ["Al", 0.6068, 0.778, 0.6433], ["Al", 0.5415, 0.9678, 0.2977], ["O", 0.256, 0.8447, 0.5036], ["O", 0.516, 0.6165, 0.4732], ["Al", 0.7661, 0.6254, 0.6782], ["Al", 0.7061, 0.0621, 0.7107], ["O", 0.9357, 0.2804, 0.6213], ["O", 0.3702, 0.954, 0.2843], ["Al", 0.3712, 0.056, 0.7956], ["N", 0.7511, 0.2424, 0.707], ["Al", 0.0334, 0.1014, 0.5525], ["Al", 0.8522, 0.8129, 0.5693], ["N", 0.1114, 0.9407, 0.7145], ["O", 0.2088, 0.9628, 0.6168], ["N", 0.3819, 0.4955, 0.2822], ["Al", 0.8269, 0.7873, 0.7932], ["N", 0.1131, 0.2663, 0.522], ["O", 0.8476, 0.2573, 0.3573], ["O", 0.8175, 0.6743, 0.7421], ["O", 0.3508, 0.1133, 0.4343], ["O", 0.8668, 0.0583, 0.5299], ["Al", 0.2206, 0.9579, 0.4024], ["Al", 0.4456, 0.1414, 0.4901], ["O", 0.766, 0.0818, 0.4368], ["O", 0.4599, 0.0438, 0.8481], ["O", 0.5875, 0.309, 0.4917], ["Al", 0.0762, 0.2182, 0.2484], ["Al", 0.186, 0.8335, 0.7237], ["N", 0.5761, 0.9131, 0.6693], ["N", 0.1264, 0.0634, 0.2643], ["Al", 0.4749, 0.6725, 0.3006], ["Al", 0.4218, 0.8666, 0.5005], ["Al", 0.4425, 0.8647, 0.7199], ["O", 0.6253, 0.6723, 0.6885], ["O", 0.6754, 0.0798, 0.5819], ["N", 0.3507, 0.7322, 0.4405], ["O", 0.7253, 0.7182, 0.524], ["O", 0.4385, 0.2375, 0.2906], ["Al", 0.5568, 0.6798, 0.5384], ["Al", 0.5334, 0.6257, 0.748], ["Al", 0.4263, 0.4492, 0.6085], ["O", 0.4027, 0.1959, 0.7598], ["O", 0.2842, 0.5857, 0.5279], ["Al", 0.0718, 0.5321, 0.7817], ["O", 0.4306, 0.7183, 0.7571], ["N", 0.8953, 0.7636, 0.6297], ["O", 0.9462, 0.7422, 0.824], ["O", 0.3439, 0.1025, 0.5452], ["O", 0.5196, 0.6637, 0.373], ["O", 0.6896, 0.3127, 0.5999], ["Al", 0.3608, 0.1325, 0.6143], ["O", 0.8479, 0.5284, 0.6569], ["H", 0.2878, 0.4613, 0.2968], ["H", 0.1122, 0.0381, 0.2263], ["H", 0.0983, 0.6699, 0.2344], ["H", 0.2849, 0.4061, 0.2307], ["H", 0.8591, 0.4616, 0.8411], ["H", 0.1634, 0.9044, 0.9295], ["H", 0.4688, 0.089, 0.8799], ["H", 0.4474, 0.894, 0.856]]}, "definitions": "The barrier for holes is the channel's valence edge less the insulator's, and that for electrons is the insulator's conduction edge less the channel's. By our own rule, the glass's valence edge passes over one filled level for every 20 anions, which in oxides usually puts it 0.2 to 0.7 eV under the highest, and with nitrogen can put it further. Its conduction edge passes over up to as many empty levels that are spread over fewer than ten atoms.", "run_times": ["r²SCAN and HSE06 on the channel in our DFT code, 2 runs (3 to 12 atoms): 10 to 58 s each on 16 vCPUs (AMD EPYC).", "melt, quench and vibrations of the glass with PET-MAD, 6 runs (130 atoms): 1,934 to 3,005 s each on 4 vCPUs (AMD EPYC).", "r²SCAN relaxation of the glass in our DFT code, 6 runs (130 atoms): 76 to 394 s each on 16 vCPUs (AMD EPYC, Intel Xeon).", "levels of the glass in our DFT code, once with HSE06 and twice with dielectric-dependent PBE0, 6 runs (130 atoms): 138 to 437 s each on 16 vCPUs (AMD EPYC, Intel Xeon).", "melt and quench of the film with PET-MAD, 16 runs (163 atoms): 1,079 to 4,240 s each on 4 vCPUs (AMD EPYC, Intel Xeon).", "relaxation of the sheet on the film with PET-MAD and D3, 16 runs (199 atoms): 405 to 854 s each on 4 vCPUs (AMD EPYC, Intel Xeon).", "r²SCAN+rVV10 relaxation of the stack in our DFT code, 16 runs (199 atoms): 70 to 123 s each on 16 vCPUs (AMD EPYC)."]}